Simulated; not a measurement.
{"formula": "Fe3Co2Ir3", "space_group": "Pmmm", "property": "orbital make-up of the electronic states", "method": {"name": "r²SCAN, with Löwdin's projections of the states", "program": "our DFT code", "known_error": "In our tests on 61 crystals, our DFT code and VASP agreed within 0.05 eV on a centre and 1 point on a share nine times in ten, but another choice of orbitals often changes a share by 10 to 60% of itself, and typically moves a centre by 0.1 eV, or by 0.3 for an early metal's d and 0.7 for a metal's p."}, "notes": ["Our DFT code projects the states on free atoms' orbitals, made orthogonal by Löwdin's method, and our own script averages over energy, so counts and shares are approximate.", "A shell's centre is the mean energy of the middle 80% of its filled states, over all its element's atoms, and its marks are the means around their 10% and 90% points. Its count includes its share of the bonds, so a formally empty shell has one too.", "Energies are from the Fermi level, and states are counted down to −12 eV. A shell may have gaps between its marks, so its centre is a mean and needn't be a level. Weight in a distant band can pull a mark far out, and the centre too.", "Densities of states are of both spins, and are converged to about 5%, except beside narrow peaks and in dips. Those at the Fermi level are averaged over about 0.1 eV, so beside a steep edge they take in its tail.", "The rest of the states lies in shells that aren't named, such as most elements' outer s, or in no orbital, as between the atoms. Most metals' empty p shells aren't projected on, so their neighbours' counts and shares take in part of that weight.", "These states are calculated without spin–orbit coupling, which would split Ir 5d.", "The remaining notes are on the crystal's structure and ground state.", "r²SCAN puts the magnetic metals Cr, Fe and Co too low in energy beside many of their compounds, so one that has been made can seem unstable, most of all where that element is among its competing phases.", "The magnetic orders were compared without spin–orbit coupling, which is strong on Ir, and can change which is lowest.", "r²SCAN can give a metal moments that are too large, or that the real one lacks, and can choose the wrong order."], "caution": "The crystal's structure or ground state is in some doubt; see the notes after the results.", "values": {"filled_shells": {"Fe 3d": {"electrons_per_atom": 6.5, "centre_eV": -3.63, "lower_mark_eV": -5.7, "upper_mark_eV": -1.4}, "Co 3d": {"electrons_per_atom": 7.7, "centre_eV": -2.88, "lower_mark_eV": -5.0, "upper_mark_eV": -1.2}, "Ir 5d": {"electrons_per_atom": 8.1, "centre_eV": -3.56, "lower_mark_eV": -6.0, "upper_mark_eV": -0.9}}, "states_at_the_fermi_level_per_eV_per_atom": 0.59, "mean_states_per_eV_per_atom_in_ranges_from_the_fermi_level": {"−1.5 to 0 eV": 0.79, "−0.3 to 0 eV": 0.64, "0 to 0.3 eV": 0.61, "0 to 1.5 eV": 1.01}, "shares_at_the_fermi_level_percent": {"Ir 5d": 40, "Fe 3d": 28, "Co 3d": 18, "the rest": 14}, "states_at_the_fermi_level_per_eV_per_atom_of_its_element": {"Fe 3d": 0.45, "Co 3d": 0.42, "Ir 5d": 0.63}}, "structure": {"cell": {"a": 4.074, "b": 4.148, "c": 6.178}, "sites": [["Fe", "1a", 0, 0, 0], ["Fe", "1c", 0, 0, 0.5], ["Fe", "1f", 0.5, 0.5, 0], ["Co", "2r", 0, 0.5, 0.2361], ["Ir", "1h", 0.5, 0.5, 0.5], ["Ir", "2s", 0.5, 0, 0.2341]], "relaxed_in": "r²SCAN", "starting_structure": "a calculated one from the Alexandria database"}, "ground_state": {"method": "r²SCAN", "program": "our DFT code", "energy_above_hull_meV_per_atom": 120, "magnetic_order": "ferromagnetic"}, "notes_on_the_results": {"notes": ["Within 1.5 eV of the Fermi level the density of states, per eV and atom and averaged over about 0.1 eV, is highest (1.88) at the upper end of that range. Within 1.5 eV of the Fermi level it is lowest (0.57) at +0.05 eV.", "The remaining notes are on the crystal's structure and ground state.", "The crystal's relaxation moved far from the starting structure."]}, "run_times": {"this_property": ["Our DFT code, r²SCAN single point with density of states (8 atoms, 486 k-points, 2,816-point k-mesh for the density of states, spin-polarised): 90 s on 16 vCPUs (Intel Xeon)."]}}